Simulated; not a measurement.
{"material": "amorphous Bi₆₉Si₁₆Nb₁₅ oxide", "nominal_atomic_percent": {"Bi": 25.27, "Nb": 5.49, "O": 63.37, "Si": 5.86}, "how_its_cells_were_made": "The learned potential PET-MAD-S 1.6 cooled 6 melts of about 101 atoms (starting temperature 3400 to 4200 K) at 76 to 93 K/ps, with its pressure corrected to DFT's, to 45% of their starting temperature, and then to 300 K in a few ps. VASP, in r²SCAN+rVV10 without spin, then relaxed each glass's atoms and volume at 0 K. Springs kept the hot anions from pairing. So fast a quench leaves more disorder than a real glass has, and the composition may really crystallise or unmix.", "cells": 6, "density": {"method": "The volume that VASP's r²SCAN+rVV10 gave after the learned potential's quench.", "known_error": "It was 4% from the measured density (root mean square) in 45 oxide glasses and dense films.", "g_per_cm3": 7.14}, "thermal_conductivity": {"method": "Calculated by the harmonic theory of Allen and Feldman, in r²SCAN+rVV10 without spin, by our plane-wave PAW DFT code. That relaxed each cell's atoms again at its volume, to 0.003 eV/Å, and found its force constants by perturbation theory, at 500 eV and Γ. They were interpolated to 4×4×4 wavevectors, with the long-ranged forces of the Born charges. A mode's diffusivity sums its couplings to the others by the heat flux, and we gave that sum's delta function a Gaussian's standard deviation of 0.86 to 0.95 meV, which is four spacings of the lower half of the modes. The modes have Bose–Einstein statistics, and the structure is frozen at every temperature. Anharmonicity, the long free paths of sound waves, any electrons' heat and a film's interfaces are left out.", "known_error": "It usually reads low, and it failed its check on films. For about 55 bulk oxide glasses at room temperature, it gave a median 0.8 of the measured value, and 0.65 to 1.1 for eight in ten. About a quarter of those were measured as diffusivities, which we multiplied by our own heat capacities. For 19 oxide and nitride films the median was 0.8 too, but that range was 0.5 to 1.6, and it predicted the changes between one laboratory's films no better than assuming none. In–Zn and In–Ga–Zn oxides read 0.45 to 0.75, and no oxide of Hf or Zr could be checked. Other temperatures are nearly unchecked, and the cold values can be much lower still, as Si₃N₄'s was at 100 K.", "numerical_tests": "In tests on three to fourteen oxide cells each, other k-points, a higher cutoff or HSE06 moved the value at 300 K by under 2%. Twice the atoms moved Al₂O₃'s by 2%, and SiO₂'s by −1 ± 8%. VASP's force constants, with our own sum, agreed within 3% in two cells.", "cautions": ["Some of these results are doubtful; see the notes after them."], "at_300_k_w_per_m_k": 0.506, "its_standard_error_over_the_cells": 0.02, "by_cell_at_300_k_w_per_m_k": {"1": 0.478, "2": 0.576, "3": 0.533, "4": 0.494, "5": 0.494, "6": 0.463}, "thermal_diffusivity_at_300_k_mm2_per_s": 0.253, "by_temperature_w_per_m_k": {"100 K": 0.283, "150 K": 0.37, "200 K": 0.433, "250 K": 0.476, "300 K": 0.506, "400 K": 0.544, "500 K": 0.565, "600 K": 0.577}, "notes_on_the_results": {"cautions": ["In cells 1 and 6, some interpolated modes away from Γ are imaginary, and are left out."]}}, "minimum_thermal_conductivity": {"method": "Cahill and Pohl's formula, for comparison, with the speeds of sound from Voigt's averages of VASP's r²SCAN+rVV10 elastic constants. For those a learned potential proposed how the ions follow a strain.", "known_error": "For about 75 oxides and nitrides, the value at 300 K was a median 1.0 times the measured one, and 0.7 to 1.6 for eight in ten. Such cells' Young's moduli average about a fifth under the measured ones, so the speeds are probably a tenth low.", "longitudinal_and_transverse_speeds_km_per_s": [2.99, 1.64], "at_300_k_w_per_m_k": 0.53, "at_high_temperature_w_per_m_k": 0.55}, "thermodynamics": {"method": "Our harmonic sums over the same r²SCAN+rVV10 modes of our DFT code, at constant volume.", "known_error": "They weren't checked against measurements. They leave out anharmonicity, expansion, the glass transition and the configurational entropy.", "heat_capacity_j_per_g_k": {"100 K": 0.144, "150 K": 0.194, "200 K": 0.232, "250 K": 0.259, "300 K": 0.28, "400 K": 0.306, "500 K": 0.322, "600 K": 0.332}, "vibrational_entropy_at_300_k_j_per_k_and_mole_of_atoms": 25.2, "zero_point_energy_mev_per_atom": 62.2}, "vibrations": {"method": "Our sums over the same harmonic r²SCAN+rVV10 modes and Allen–Feldman diffusivities of our DFT code, with the cells pooled. A participation ratio is 1 where all atoms share a mode's energy equally.", "known_error": "They weren't checked against measurements. In four cells of various glasses, VASP's wavenumbers agreed within about 5 cm⁻¹ (root mean square). So small a cell describes the lowest band poorly, and overstates a localised mode's participation ratio.", "columns": ["per cent of the modes", "their mean diffusivity in mm²/s", "per cent of the conductivity at 300 K", "their mean participation ratio at Γ", "per cent of the infrared intensity at Γ, by the Born charges of every cell"], "by_wavenumber_per_cm": {"0 to 100": [19.6, 0.321, 31.5, 0.23, 2.8], "100 to 200": [19.1, 0.219, 20.3, 0.34, 10.8], "200 to 300": [14.2, 0.26, 16.6, 0.32, 16.0], "300 to 400": [12.6, 0.262, 13.3, 0.28, 14.0], "400 to 500": [11.4, 0.223, 8.9, 0.25, 14.0], "500 to 600": [8.6, 0.241, 6.1, 0.22, 12.1], "600 to 700": [4.3, 0.212, 2.2, 0.12, 8.1], "700 to 800": [2.1, 0.073, 0.3, 0.06, 3.8], "800 to 900": [3.7, 0.056, 0.3, 0.05, 6.9], "900 to 1000": [3.7, 0.11, 0.5, 0.06, 9.6], "1000 to 1100": [0.6, 0.062, 0.0, 0.04, 1.8]}}, "dielectric_response": {"method": "Perturbation theory in r²SCAN+rVV10 by our DFT code, on a shifted 2×2×2 mesh, with the ions' part from the harmonic modes at Γ. One soft mode can dominate that part in a cell, so these are medians over every cell.", "known_error": "These weren't themselves checked against measurements. In 356 oxide cells both constants were a median 2% above those of a method in VASP, whose static constant erred by about 25% against measured oxides. That one was 1.6 to 1.8 times too high for five of nine films with much La or Zr, and only 0.4 to 0.6 of the four highest measured constants, those of Nb₂O₅, SrTa₂O₆, LaLuO₃ and a bismuth borate.", "electronic_dielectric_constant": 4.57, "static_dielectric_constant": 26.1, "mean_born_charges_e": {"Bi": 3.98, "Nb": 5.75, "O": -2.42, "Si": 3.59}}, "run_times": ["r²SCAN+rVV10 relaxation, perturbation theory with a field and Allen–Feldman sums in our DFT code, 6 runs (98 to 104 atoms): 743 to 906 s each on 16 vCPUs (AMD EPYC)."]}